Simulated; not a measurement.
{"formula": "HgSe", "space_group": "F-43m", "property": "the electronic and static permittivities, Born charges and optical vibrations at Γ", "method": {"name": "the dielectric response, starting from the crystal as relaxed in r²SCAN0", "program": "our DFT code", "as_run": ["Our DFT code calculated the response to a field and the vibrations at Γ by perturbation theory in r²SCAN0, for the relaxed crystal."], "in_general": "Perturbation theory gives the electronic permittivity and, except in most magnets, the Born charges. Where it can't take the ground state's functional, another stands in. Harmonic vibrations give the ions' part. Against measurements, r²SCAN's electronic permittivity was typically 5% off (HSE06's 2%), at worst 31% high or 66% low, and the top frequency 3%. Across 120 crystals, r²SCAN's static permittivity was typically 4% off below 20, and 21% above. Our DFT code gives the electrons' response and force constants. A repeat uses VASP. Our own scripts take slopes where runs give only forces or Berry phases, impose symmetry and sum rules, find the modes, and apply Gonze and Lee's formulas."}, "notes": ["Our DFT code calculated the response to a field and the vibrations at Γ by perturbation theory in r²SCAN0, for the relaxed crystal."], "caution": "Some of these results are doubtful; see the notes after them.", "structure": {"cell": {"a": 6.137}, "sites": [["Hg", "4a", 0, 0, 0], ["Se", "4c", 0.25, 0.25, 0.25]], "relaxed_in": "r²SCAN0", "starting_structure": "a measured one from the Crystallography Open Database"}, "values": {"electronic_permittivity": null, "static_permittivity": null, "refractive_index": null, "birefringence": null, "lowest_optical_vibration_at_Γ_in_cm⁻¹": null, "highest_vibration_at_Γ_without_the_longitudinal_shift_in_cm⁻¹": null, "highest_vibration_at_Γ_with_the_longitudinal_shift_in_cm⁻¹": null}, "notes_on_the_results": {"notes": ["This tool's values are printed only as calculated, and are too unsure to count as results. The response to a field didn't converge with the k-points of our usual mesh, nor with those of a finer one.", "Electronic permittivity ε∞, with the ions held: 11.36. Well below the gap and above the vibrations, the mean gives a refractive index of 3.370.", "Born charges in e, as means over directions: Hg +3.39, Se −3.39.", "Static permittivity, with the ions free and the cell held: 23.8. The ions' part comes from the vibration at 118 cm⁻¹, whose kinetic energy is 72% Se and 28% Hg.", "Optical vibrations at Γ, without the longitudinal shift, in cm⁻¹: 118* (×3). Those marked * are infrared-active. With the field that a long polar wave brings, the highest frequency in any direction is 171 cm⁻¹."], "on_the_method": {"caveats": ["This tool's values are printed only as calculated, and are too unsure to count as results."]}}, "run_times": {"this_calculation": ["Our DFT code, r²SCAN0 DFPT Γ-point phonons with their ground state (2 atoms, 9×9×9 k-mesh): 91 s on 32 vCPUs (Intel Xeon).", "Our DFT code, r²SCAN0 single point (2 atoms, 5×5×5 k-mesh): 7 s on 16 vCPUs (Intel Xeon).", "Our DFT code, r²SCAN0 DFPT permittivity and Born charges with their ground state, 2 runs (2 atoms): 24 s (5×5×5 k-mesh) and 66 s (8×8×8 k-mesh) on 16 vCPUs (Intel Xeon).", "Together these used 74 vCPU-minutes."]}}